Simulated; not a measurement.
{"formula": "Ca5V3O13", "space_group": "P6_3/m", "property": "dielectric response", "method": {"name": "r²SCAN finite displacements for the vibrations and the Born charges, by forces and Berry phases, and HSE06 perturbation theory for the electronic permittivity, at 0 K, in its magnetic order", "program": "dft", "known_error": "In our tests of this method on magnetic insulators in which HSE06 gave a value, most of them with a U, the electronic permittivity was typically 5% from the measured one (12 crystals, whose mean errors reached 10%), and the static one typically 7% (15, many measured at room temperature, whose mean errors reached 21%)."}, "notes": ["Perturbation theory here doesn't take r²SCAN with spin, so the electronic permittivity is HSE06's, on the same structure.", "The indices and the reflectance, at normal incidence, hold well below the gap and above the vibrations, and the polarisability is by Clausius and Mossotti's relation. A single permittivity is a mean over directions, and the single index and the reflectance follow from the mean electronic permittivity. The principal indices are listed lowest first, and the birefringence is their spread.", "Tensors have x along a and y in the plane of a and b, and a Born tensor is that of the atom at its site's listed position, with a row for each direction of the field. An element's sites are numbered in the structure's order.", "The listed frequencies are harmonic, at Γ and transverse, with each degenerate set given once. Stability away from Γ wasn't calculated.", "The remaining notes are on the crystal's structure and ground state.", "Where the moments lie on non-metals, the gap in r²SCAN can be far narrower than a hybrid functional's.", "r²SCAN can choose the wrong magnetic order, or give one to a crystal that really has none."], "structure": {"cell": {"a": 9.872, "c": 6.879}, "sites": [["Ca", "4f", "1/3", "2/3", 0.0027], ["Ca", "6h", 0.2534, 0.0135, 0.25], ["V", "6h", 0.4037, 0.3733, 0.25], ["O", "2a", 0, 0, 0.25], ["O", "6h", 0.1649, 0.6642, 0.25], ["O", "6h", 0.5313, 0.1369, 0.25], ["O", "12i", 0.0884, 0.3396, 0.5545]], "relaxed_in": "r²SCAN", "starting_structure": "a calculated one from the Materials Project"}, "values": {"static_permittivity": 10.1, "electronic_permittivity": 3.23, "ionic_permittivity": 6.82, "refractive_index": 1.8, "principal_refractive_indices": [1.778, 1.806, 1.806], "birefringence": 0.028, "reflectance_below_the_gap": 0.081, "electronic_polarisability_Å3_per_formula_unit": 29.5, "static_permittivity_tensor": [[11.4, 0, 0], [0, 11.4, 0], [0, 0, 7.32]], "electronic_permittivity_tensor": [[3.26, 0, 0], [0, 3.26, 0], [0, 0, 3.16]], "born_charges_e": [{"site": "Ca1", "mean": 2.58, "tensor": [[2.56, -0.24, 0], [0.24, 2.56, 0], [0, 0, 2.63]]}, {"site": "Ca2", "mean": 2.55, "tensor": [[2.45, 0.04, 0], [-0.08, 2.62, 0], [0, 0, 2.58]]}, {"site": "V", "mean": 3.4, "tensor": [[3.58, -0.32, 0], [-0.5, 3.41, 0], [0, 0, 3.2]]}, {"site": "O1", "mean": -1.17, "tensor": [[-1.4, 0.07, 0], [-0.07, -1.4, 0], [0, 0, -0.71]]}, {"site": "O2", "mean": -1.95, "tensor": [[-3.34, -0.79, 0], [-0.81, -1.24, 0], [0, 0, -1.26]]}, {"site": "O3", "mean": -1.79, "tensor": [[-2.46, 0.87, 0], [0.87, -1.83, 0], [0, 0, -1.08]]}, {"site": "O4", "mean": -1.77, "tensor": [[-1.66, 0.25, 0.57], [0.27, -1.17, -0.58], [0.65, -0.66, -2.48]]}], "infrared_active_frequencies_cm-1": [83, 108, 159, 162, 180, 203, 233, 245, 256, 290, 302, 358, 360, 394, 416, 420, 816, 818, 869, 887], "permittivity_that_each_adds": [1.16, 0.08, 1.22, 0.01, 0.03, 1.43, 0.17, 0.68, 0.31, 0.46, 0.16, 0.03, 0.08, 0.02, 0.07, 0.1, 0.46, 0.27, 0.06, 0.02], "other_optical_frequencies_cm-1": [30, 76, 87, 95, 100, 107, 116, 119, 131, 133, 148, 153, 159, 169, 182, 196, 197, 198, 203, 205, 207, 208, 215, 216, 218, 236, 238, 241, 248, 284, 290, 293, 296, 301, 302, 349, 352, 354, 358, 364, 368, 368, 397, 399, 412, 415, 419, 446, 455, 461, 802, 814, 815, 831, 839, 854, 861, 878, 880, 882, 902, 950], "highest_polar_longitudinal_frequency_cm-1": 938}, "ground_state": {"method": "r²SCAN", "program": "dft", "energy_above_hull_meV_per_atom": 9, "magnetic_order": "antiferromagnetic"}, "notes_on_the_results": {"notes": ["Of the 6.82 that the ions add to the mean permittivity, 1.43 comes from the vibration at 203 cm⁻¹ (kinetic energy 69% Ca, 21% O and 10% V), 1.22 from that at 159 cm⁻¹ (46% O, 41% Ca and 12% V) and 1.16 from that at 83 cm⁻¹ (43% O, 43% Ca and 14% V). The polar vibrations' mean frequency, weighted by what each adds and taken over inverse squares, is 154 cm⁻¹.", "The lowest optical vibration's kinetic energy is 58% O and 32% Ca, and the highest one's 71% O and 29% V.", "The structure's symmetry forbids piezoelectricity.", "A comparison in PBEsol, with a U of 2.4 eV on V, on the crystal relaxed again, gave no result. One of its runs stopped before its end. That relaxation, and any run in PBEsol with phonons or Berry phases, count in this record's times, but not in its values.", "The remaining notes are on the crystal's structure and ground state.", "The crystal's relaxation began in space group P6_3 with 42 atoms in the primitive cell, and ended within 0.03 Å of the higher symmetry of space group P6_3/m."]}, "run_times": {"this_property": ["r²SCAN finite-difference Γ-point phonons with their ground state (42 atoms, 36 k-points, spin-polarised): 76 min on 16 vCPUs (AMD EPYC).", "r²SCAN single point with Berry-phase polarisation, 28 runs (42 atoms, 45 k-points, spin-polarised): 2.4 to 6.7 min each on 16 vCPUs (AMD EPYC), summing to 2.3 h.", "HSE06 single point (42 atoms, 12 k-points, spin-polarised): 2.5 min on 16 vCPUs (AMD EPYC).", "HSE06 DFPT permittivity and Born charges with their ground state (42 atoms, 12 k-points, spin-polarised): 25 min on 32 vCPUs (AMD EPYC).", "PBEsol+U single point, 2 runs (42 atoms, spin-polarised): 93 s (36 k-points) and 2.1 min (96 k-points) on 4 vCPUs (Intel Xeon).", "PBEsol+U relaxation (42 atoms, 45 k-points, spin-polarised, 5 steps): 30 s on 16 vCPUs (AMD EPYC).", "PBEsol+U single point with band energies, 2 runs (42 atoms, 96 k-points, spin-polarised): 51 s (bands at 15 k-points) and 2.0 min (bands at 40 k-points) on 16 vCPUs (AMD EPYC).", "PBEsol+U DFPT Γ-point phonons, permittivity and Born charges with their ground state, unfinished (42 atoms, 96 k-points, spin-polarised): 5.0 h on 32 vCPUs (AMD EPYC).", "Together these used 232 vCPU-hours."]}}